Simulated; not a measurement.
{"formula": "ScMg2Ir", "space_group": "Cmcm", "property": "optical response and colour of a metal", "method": {"name": "r²SCAN", "program": "dft", "known_error": "In our tests on 21 metals, its reflectance near 633 nm missed the measured one by 4 percentage points in the median, but by 19 to 28 in copper, TiN and AuAl₂, and in an earlier test by 38 in VN."}, "notes": ["The spectrum is that of independent particles, without local fields or spin–orbit coupling. The free electrons' damping isn't calculated, but taken as 0.1 eV. The transitions between bands are smeared by 0.1 eV, and their lifetimes, which would smooth peaks and dips, are left out.", "A reflectance is a flat surface's at normal incidence, and the colour is that of its mirror reflection in daylight. They and ε are means over polarisations. The film is free-standing and has that mean ε, and the sunlight is AM1.5G. The sphere is far smaller than the wavelength, and a value for a range is a mean over photon energy. The dip is the lowest clear local minimum from 390 to 750 nm, and its place is only rough.", "The lowest plasmon is taken as the first energy at which ε₁ rises through zero with an ε₂ under 2, or under 5 if that zero is sharp. The strongest peak of energy loss can lie far higher. Over 8 eV ε₁ often grazes zero, so the plasmon can be many eV wide, and another zero could have counted. Its energy hasn't been tested against measurement."], "structure": {"cell": {"a": 4.192, "b": 8.844, "c": 8.446}, "sites": [["Sc", "4c", 0, 0.0427, 0.25], ["Mg", "8f", 0, 0.3418, 0.065], ["Ir", "4c", 0, 0.7319, 0.25]], "relaxed_in": "r²SCAN", "starting_structure": "a calculated one from the Alexandria database"}, "values": {"unscreened_plasma_energy_of_free_electrons_eV": 4.19, "least_unscreened_plasma_energy_over_polarisations_eV": 3.63, "polarisation_of_plasmon_and_onset": "along c", "lowest_plasmon_eV": 10.69, "interband_onset_eV": null, "reflectance_percent": {"450 nm": 47, "550 nm": 43, "633 nm": 51, "650 nm": 51}, "permittivity_at_633_nm": {"ε1": -1.6, "ε2": 13}, "dip_in_reflectance": {"wavelength_nm": 530, "reflectance_percent": 43}, "interband_ε2": {"0.5 eV": 46, "0.75 eV": 41, "1 eV": 24, "1.25 eV": 21, "1.5 eV": 17, "2 eV": 13, "3 eV": 12, "5 eV": 7.3}, "plasmonic_quality_−ε1/ε2_at_633_nm": 0.12, "colour_CIELAB": {"L*": 73, "a*": 5, "b*": -1, "C*": 6}, "sunlight_absorbed_by_an_opaque_piece_percent": 44, "daylight_through_a_10_nm_film_percent": 35, "width_of_hyperbolic_range_eV": 0.0, "absorption_of_a_small_sphere_in_water_um2_per_um3": {"400 to 700 nm": 19, "700 to 1350 nm": 7.3}, "mean_interband_ε2_from_800_to_2500_nm": 29}, "ground_state": {"method": "r²SCAN", "program": "dft", "energy_above_hull_meV_per_atom": 68, "magnetic_order": "none"}, "notes_on_the_results": {"notes": ["The free electrons' plasma energy is 4.19 eV (4.4 along a, 3.6 along b and 4.5 along c). The plasmon is given for light polarised along c, where the crystal conducts best. That polarisation's ε₁ first rises through zero at 2.35 eV, but with an ε₂ of 9.6 that is too damped to count as a plasmon. The lowest zero that is sharp, or has little loss, is the plasmon at 10.69 eV.", "For light polarised along c, the ε₂ of the transitions between bands is already over 1 at 0.3 eV, the lowest energy that is looked at, so no onset is given. A clear window, in which it stays under 1 just above the plasmon, is looked for only where the plasmon lies under 5 eV.", "At 633 nm, by axis, ε is 0.29 + 16i along a, −0.59 + 13i along b and −4.6 + 11i along c. Depending on the polarisation, it reflects 50% along a, 47% along b and 54% along c, a contrast of 7 points.", "The absorption of a small sphere of it in water has no strong, clear peak between 0.5 and 5 eV, but rises to 73 μm² per μm³ by 5 eV. The sphere's plasmon needs ε₁ near −3.5 and a small ε₂.", "From 2.65 eV to 3.06 eV, ε₁ is negative for one polarisation and positive for another, and that is the widest of several such stretches. But to count as hyperbolic it has to be larger in size than ε₂ in both, and no such range is 0.05 eV wide. Within that stretch it comes nearest at 2.84 eV, where ε is −0.77 + 13i along a, 2.9 + 15i along b and −1.7 + 10i along c."]}, "run_times": {"this_property": ["r²SCAN single point with independent-particle optics (8 atoms, 384 k-points, 192-point k-mesh for the optics, 116 bands, k·p interpolation between the k-points): 80 s on 4 vCPUs (AMD EPYC)."]}}